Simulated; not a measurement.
{"step": "Al(acac)I* → Al(acac)* + I*", "abbreviations": {"acac": "acetylacetonate, C5H7O2"}, "face": "RhAl(110)", "about": "Part of a network of reactions for the thermal atomic layer deposition of RhAl on itself. The slab was cut from the crystal at rev-vdW-DF2's lattice (a = 2.990 Å), and is 6.4 Å thick, with its lowest 50% of atoms held and Al and Rh outermost. In rev-vdW-DF2 it had the lowest surface energy of 8 endings of 5 low-index faces that aren't polar, each in its smallest cell, at chemical potentials midway between those of the film's equilibria with its two neighbouring solids. In rev-vdW-DF2's tests of this slab with Cl, CO and an adatom, a finer k-mesh than the energies' moved an energy of adsorption by up to 0.04 eV (2.3%), a wider cell (where the site was the same) by 0.009 eV (0.5%), and more held layers by 0.06 eV (3.7%), where the percentages are of those energies' mean size.", "method": "Plane-wave PAW DFT in our DFT code. rev-vdW-DF2 made the structures and vibrations, from starts that learned potentials proposed, and r²SCAN+rVV10, optB88-vdW and RPBE are single points on those structures. optB88-vdW is close kin to rev-vdW-DF2, so their agreement shows little, and RPBE has no dispersion, so it binds large fragments too weakly. A star marks what is adsorbed. Each fragment is alone in its cell on a clean face, where a film that grows is crowded and rough. Energies are electronic, with no zero-point energy unless they say so. The slab is Al32Rh32, with its lowest 32 atoms held, in a cell of 1.01 nm² by 25 Å, with a dipole correction. Its k-mesh is 2×2 shifted for structures and 3×3 for energies, which are extrapolated from a Gaussian smearing of 0.2 eV. Each energy had a search for lower electronic states. rev-vdW-DF2's also tested for a magnet, and the other methods have spin only where it found one. Wavenumbers are with the slab held still, so by the reduced mass the stretch of a bond to one of its atoms is too low, by up to about half where that atom is much the lighter. Reactants and products are each at their lowest found, and apart, from runs that aren't among those timed here. Atoms count as bonded within 1.22 times the sum of their covalent radii plus 0.1 Å, and hollows of different stacking aren't told apart.", "search": "The learned potential PET-MAD began 18 scans and 40 guesses with the bonds half made, and refined the lowest, which it also tried at 24 other places. Another learned potential climbed from 32 copies of the lowest tops. DFT tried 2 of the lowest paths, and a lower one may exist. Moves between sites and conformers are taken to be faster than the step. One calculator jumped between all these structures, which is the likely cause of any warning on its trajectory's energy.", "known_errors": ["Against 15 barriers of small molecules on Ru, Rh, Ir and NiAl, derived from measurements (three are those of functionals that match molecular beams, one of them RPBE), the mean absolute error was 0.41 eV (46% of the mean size) in rev-vdW-DF2, 0.50 (55%) in r²SCAN+rVV10, 0.35 (39%) in optB88-vdW and 0.16 (18%) in RPBE. On average rev-vdW-DF2 put the 7 from the gas 0.56 eV (77%) too low, the 5 splittings on the surface 0.29 eV (31%) too low and the 3 recombinations 0.28 eV (22%) too high. In rev-vdW-DF2, 29 differences between them of over 0.2 eV (0.87 on average) were 58% off, and 86% had the right sign. So rev-vdW-DF2 missed our pass mark (0.2 eV and 25%, with differences under 50% off and 85% right in sign). RPBE met it. Trends between faces are barely tested. No measured case had a halogen, a precursor or a large ligand, or was on Mo or a silicide.", "In all 26 whole reactions that were checked against tabulated enthalpies (of metal halides, carbonyls and RuO₄), all four methods put the way from the gaseous precursor to the film too far uphill, by a mean 1.6 to 1.9 eV a molecule (47% to 57% of the mean size). Their spread doesn't show this error, and how it's shared among the steps is unknown.", "A random 162 steps were searched again on PET-MAD alone, about three times as hard and from another seed. In rev-vdW-DF2 its top was over 0.1 eV lower (about 14% of a typical barrier) in 24, and that much higher in 11. Only 10 of the lower ones were converged saddles that lead to the products, and those were at most 0.5 eV lower.", "As a test of the program alone, VASP made r²SCAN+rVV10 single points on the same structures for 1099 steps of smaller fragments without spin. Its barriers differed from our DFT code's by a mean 0.004 eV (0.6% of their mean size), and by at most 0.03."], "outcome": "The top is a saddle that was converged on DFT's forces, with a negative curvature along its mode. DFT relaxations from its two sides gave the structures before and after it. Those could stop at 0.05 eV/Å, so either may be a shelf and no true minimum. The Al–I distance is already 3.52 Å in the minimum before this saddle, which is past what counts as a bond. ", "reaction_energy_eV": {"rev-vdW-DF2": -0.35, "r²SCAN+rVV10": -0.4, "optB88-vdW": -0.25, "RPBE": -0.49, "range": "0.24 eV, 64% of their mean size (0.15 eV without RPBE)", "signs": "agree"}, "in_rev-vdW-DF2": {"apart": {"Al(acac)I*": "Al to 1 Rh; I to 1 Rh", "Al(acac)*": "Al to 2 Al and 2 Rh", "I*": "I to 1 Al and 2 Rh"}, "along_the_path": {"before": {"eV_against_the_top_on_the_structures_mesh": -0.12, "parting_Al1–I16_Å": 3.52, "bonded": "Al to 2 Al and 2 Rh; I to 1 Al and 2 Rh"}, "top": {"eV_against_the_top_on_the_structures_mesh": 0.0, "parting_Al1–I16_Å": 4.49, "bonded": "Al to 2 Al and 2 Rh; I to 1 Al and 1 Rh"}, "after": {"eV_against_the_top_on_the_structures_mesh": -0.27, "parting_Al1–I16_Å": 5.97, "bonded": "Al to 2 Al and 2 Rh; I to 2 Al and 2 Rh"}}, "at_the_top": {"bonds_to_the_slab_Å": {"Al1–Rh(s)": [2.42, 2.55], "Al1–Al(s)": [2.93, 2.93], "I16–Rh(s)": [2.72], "I16–Al(s)": [3.18]}, "own_bonds_Å": {"C2–C6": 1.49, "Al1–O7": 1.83, "C6–O7": 1.3, "C6–C8": 1.4, "C8–C10": 1.4, "C10–C11": 1.49, "Al1–O15": 1.83, "C10–O15": 1.3}, "bader_charge_e": 0.71, "bader_charges_e": {"Al1": 2.03, "C2": 0.02, "C6": 0.73, "O7": -1.31, "C8": -0.03, "C10": 0.73, "C11": 0.02, "O15": -1.31, "I16": -0.41}, "work_function_eV": {"clean": 5.05, "with_it": 3.59}, "d_band_centre_of_the_bonded_atoms_when_clean_eV": -1.61, "largest_move_of_a_slab_atom_Å": 0.1, "wavenumbers_cm-1": "14i 17 23 29 40 85 98 102 110 111 136 141 163 203 265 360 391 415 531 537 602 641 689 784 939 940 1002 1008 1014 1021 1173 1286 1339 1345 1358 1412 1414 1428 1429 1527 1528 2943 2946 3005 3007 3058 3058 3123", "structure_Å": "Al1 0.00 0.00 1.89; C2 2.80 -0.36 4.89; H3 3.63 0.00 4.25; H4 2.87 -1.45 4.91; H5 2.92 0.05 5.90; C6 1.52 0.05 4.25; O7 1.26 -0.52 3.11; C8 0.68 1.01 4.83; H9 0.98 1.46 5.78; C10 -0.52 1.43 4.24; C11 -1.39 2.47 4.88; H12 -2.43 2.11 4.93; H13 -1.40 3.36 4.22; H14 -1.04 2.75 5.88; O15 -0.96 0.97 3.11; I16 2.02 3.97 2.49; Al(s) 1.83 -1.19 -0.06; Al(s) -1.73 1.33 -0.06; Rh(s) 0.88 1.25 -0.14; Rh(s) -0.79 -1.12 -0.10; Al(s) 0.03 3.74 0.01; Rh(s) 2.67 3.68 -0.14"}}, "notes": ["In rev-vdW-DF2, r²SCAN+rVV10, optB88-vdW, RPBE the top lies below the reactants or the products, so the barrier is only the rise to the higher of those."], "doubts": ["Some of these results are doubtful; see the notes after them."], "notes_on_the_results": {"doubts": ["Al(acac)I* has a pose 0.22 eV lower in rev-vdW-DF2 that counts as broken, though its Al–I distance is only 3.52 Å, so its energy depends on where a bond is taken to end."]}, "run_times": ["a search for a fragment's poses with the learned potential PET-MAD (80 atoms): 825 s on 16 vCPUs (AMD EPYC).", "a search for a step's saddles with the learned potential PET-MAD (80 atoms): 1,099 s on 16 vCPUs (AMD EPYC).", "rev-vdW-DF2 search for a saddle and its ends in our DFT code, with the learned potential PET-MAD choosing the steps, 5 runs (80 atoms): 366 to 4,709 s each on 16 vCPUs (AMD EPYC, Intel Xeon).", "rev-vdW-DF2 relaxation of a slab in our DFT code (64 atoms): 21 s on 16 vCPUs (AMD EPYC).", "rev-vdW-DF2 single point on a slab in our DFT code, with a search for lower electronic states, 3 runs (64 to 80 atoms): 12 to 297 s each on 16 vCPUs (AMD EPYC).", "r²SCAN+rVV10 single point on a slab in our DFT code, with a search for lower electronic states, 2 runs (64 to 80 atoms): 72 to 224 s each on 16 vCPUs (AMD EPYC, Intel Xeon).", "optB88-vdW single point on a slab in our DFT code, with a search for lower electronic states, 2 runs (64 to 80 atoms): 21 to 47 s each on 16 vCPUs (AMD EPYC).", "RPBE single point on a slab in our DFT code, with a search for lower electronic states, 2 runs (64 to 80 atoms): 18 to 40 s each on 16 vCPUs (AMD EPYC).", "searches for saddles and their ends with a learned potential, and not DFT (80 atoms): 9 s on one shared H100.", "rev-vdW-DF2 force constants of an adsorbate by finite differences in our DFT code, 3 runs (80 atoms): 361 to 642 s each on 16 vCPUs (AMD EPYC, Intel Xeon)."]}